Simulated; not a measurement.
{"material": "amorphous SiO₂/largely crystalline HfO₂ with an oxide layer of Li, at 10.9×10¹⁴ cations/cm²", "family": "thinner and thicker dipole layers between amorphous silica and largely crystalline hafnia", "design": {"dopant": "Li", "codopant": null, "share": 50, "cations": 12}, "added_cations_1e14_per_cm2": {"Li": 10.88}, "method": "Learned potentials made this structure. NEP89 quenched the two films, and PET-MAD relaxed them, and then, with every mass set to 25 u, melted the middle of the stack at 5000 K, held it at 3200 K for 4.5 ps, cooled it to 1400 K in 9 ps and then to 100 K, and relaxed it. r²SCAN at 500 eV (PAW, Γ point, dipole correction) then relaxed it for up to 12 steps, towards 0.12 eV/Å. Atoms tagged 0 stayed where the potentials put them, and those tagged 2 moved as one body. The undoped stacks' and crystalline oxides' values were calculated beforehand in the DFT code, with the same PAW files. A threshold shift is the vacuum step of a blank, which is the same stack with a layer of HfO₂, less this stack's. The blank's layer has as many cations as this one. What HSE06 adds to the blank is taken from a blank with eight. No cell was tested for whether bonds still join the silica to the hafnia.", "check_against_measurements": "At this dose the method failed its check. With La, Al and Y, mean shifts from the blank were 0.37 V off, where predicting no shift gives 0.29, though the three came out in the measured order. From the stack with no layer, which wasn't the check's zero, they were 0.20 V off. The measured values were interpolated or scaled from other doses, and the other elements and quantities are unchecked at this one. No measured shift was compared for Li.", "limits": "There is no silicon channel, gate metal or fixed charge, and the layer was put at the interface by hand. The potentials have no explicit long-range electrostatics. PET-MAD's energies favour large dipoles more than r²SCAN's do, so it probably exaggerates differences between layers. The slab's free faces can set its gap. The melt's height is fixed by an assumed volume for each oxide, which the added thickness mostly repeats.", "note": "This is one small glass. Its step scatters from glass to glass by 0.6 to 1.2 V, depending on the layer, so only the mean of many is a prediction. A state's shares are as the DFT code divides it among the atoms, and another division would give other shares.", "zero_of_the_shifts": "The blank only adds HfO₂ to HfO₂, which should shift nothing, yet its vacuum step lies 0.41 ± 0.05 V from that of the stack with no layer, for an unknown cause. So the zero of these shifts is unsure by about that much, and those from the blank were mostly more negative than the measured ones.", "threshold_shift_of_all_cells_V": {"mean": -1.073, "standard_error": 0.085, "cells": 125, "mean_from_the_stack_with_no_layer": -0.671}, "r2SCAN": {"vacuum_step_hafnia_less_silica_eV": -0.699, "slab_gap_eV": 4.553, "highest_filled_state_shares": {"Si": 0.0, "O": 0.95, "Hf": 0.05, "Li": 0.0}, "lowest_empty_state_shares": {"Si": 0.0, "O": 0.39, "Hf": 0.61, "Li": 0.0}, "threshold_shift_V": -0.564, "largest_force_left_eV_per_angstrom": 0.093, "dopants": {"Li": {"effective_coordination_number": 3.05, "oxygen_bond_angstrom": 1.932, "share_of_its_oxygens_on_Si": 0.56, "share_of_its_oxygens_on_Hf": 0.64}}, "Si_O_Si_bridges": 41, "oxygens_on_one_Si": 14, "O_O_bonds": 0}, "structure_from_the_learned_potentials": {"cell_angstrom": [10.5, 10.5, 28.0], "elements": "Si Si O O Si O Si O Si Si O O O O O O Si O O Si O O Si O O O O O Si O O O O Si O O Si Si O O Si O Si Si O O Si Si O O O O O O Si O O O O O O O Si O O Si O Si Si O O Si O O O Hf Hf O Hf Hf O Hf Hf O O O O O O Hf O O O O O O O O O Hf Hf O O O Hf Hf O O O Hf O O O O Hf O Hf O O Hf Hf O Hf Hf Hf Hf O O O O O Hf O Hf O O O O O Hf O O O Hf Li Li Li O O O O Li Li Li Li O Li O Li Li Li Li", "tags": "101011110001111000100001101100000001100111100011101010011100011000010001112212221112122122111221222121121112122221211122121121211122221121211122111111111111111111", "positions_angstrom": [[9.947, 4.971, 11.057], [3.743, 7.962, 6.352], [5.904, 0.521, 17.138], [6.683, 7.696, 8.248], [1.485, 5.78, 13.329], [1.315, 7.919, 9.641], [5.893, 8.38, 11.249], [2.702, 5.613, 9.386], [7.82, 4.75, 7.406], [2.595, 2.684, 7.682], [5.491, 1.182, 6.519], [2.115, 10.239, 13.371], [5.447, 5.025, 12.92], [4.483, 0.641, 13.849], [6.339, 9.615, 10.259], [7.615, 5.301, 8.924], [2.109, 6.927, 8.662], [10.08, 1.79, 8.518], [6.359, 6.884, 10.666], [6.416, 6.373, 9.132], [4.412, 10.348, 8.481], [3.906, 3.559, 8.001], [4.159, 0.345, 6.945], [7.956, 0.04, 13.528], [6.592, 8.429, 12.708], [9.396, 4.462, 7.242], [3.962, 2.862, 12.699], [4.728, 0.928, 11.086], [6.806, 7.455, 6.636], [1.114, 6.364, 7.53], [6.284, 1.548, 9.015], [2.072, 2.208, 9.118], [2.573, 7.153, 5.5], [4.028, 4.717, 9.122], [5.128, 5.672, 8.469], [0.236, 3.953, 10.04], [10.164, 7.902, 9.771], [6.64, 1.864, 7.45], [7.368, 5.939, 6.38], [0.24, 5.029, 12.532], [2.948, 0.444, 14.584], [8.543, 4.403, 11.563], [7.595, 8.992, 13.917], [9.496, 8.738, 6.708], [3.752, 9.564, 6.052], [1.523, 3.654, 7.009], [4.936, 1.594, 12.564], [0.545, 2.385, 9.731], [4.471, 4.246, 10.596], [0.493, 5.216, 5.313], [6.499, 2.019, 12.796], [6.892, 3.44, 7.173], [2.314, 1.84, 15.061], [9.544, 8.254, 8.269], [1.056, 6.641, 5.938], [9.844, 6.393, 10.303], [9.716, 8.93, 10.88], [0.071, 1.564, 11.022], [3.296, 7.754, 7.917], [2.926, 1.389, 6.791], [8.011, 1.134, 7.052], [8.902, 8.123, 14.072], [4.168, 4.41, 12.214], [10.473, 7.84, 5.755], [5.292, 7.533, 6.02], [9.605, 1.288, 7.024], [10.063, 10.273, 6.643], [5.402, 0.34, 9.71], [0.107, 3.94, 6.304], [7.954, 8.522, 6.166], [10.096, 2.412, 5.916], [7.758, 1.616, 13.84], [3.096, 5.695, 18.796], [8.114, 7.315, 17.392], [1.901, 3.974, 20.87], [8.62, 0.473, 22.252], [6.972, 2.408, 17.347], [4.619, 7.479, 20.677], [3.374, 0.475, 22.262], [6.034, 2.225, 21.152], [5.477, 7.475, 17.024], [1.698, 9.084, 17.273], [1.772, 2.408, 16.926], [9.871, 3.977, 20.666], [0.635, 2.293, 18.967], [9.87, 0.476, 20.67], [4.67, 2.229, 22.628], [5.868, 9.196, 19.035], [4.619, 0.479, 20.674], [0.787, 5.725, 21.152], [0.83, 0.488, 17.014], [6.686, 9.145, 15.263], [6.854, 5.695, 15.131], [9.868, 7.476, 20.667], [1.9, 7.477, 20.872], [8.082, 4.305, 17.574], [9.918, 2.228, 22.626], [7.478, 9.226, 22.676], [7.477, 5.721, 22.681], [2.932, 8.476, 12.73], [6.034, 9.225, 21.154], [0.343, 3.838, 16.821], [7.194, 1.988, 15.315], [2.227, 2.226, 22.687], [6.985, 8.997, 17.292], [9.974, 0.492, 18.554], [0.439, 7.586, 16.844], [2.228, 9.226, 22.686], [0.58, 9.289, 19.018], [3.372, 7.476, 22.264], [7.149, 0.475, 20.86], [4.62, 3.983, 20.676], [1.899, 0.476, 20.874], [2.9, 7.384, 16.981], [0.787, 2.225, 21.156], [3.316, 1.987, 18.231], [6.812, 5.805, 17.02], [5.669, 5.692, 18.954], [9.919, 9.222, 22.626], [8.623, 7.472, 22.253], [9.79, 3.879, 18.533], [7.476, 2.223, 22.675], [4.546, 0.435, 18.618], [4.237, 7.356, 18.604], [0.786, 9.225, 21.155], [1.589, 5.78, 17.038], [7.15, 3.975, 20.862], [1.401, 5.632, 14.913], [5.602, 3.897, 16.949], [3.136, 9.936, 15.844], [7.146, 7.473, 20.868], [3.372, 3.975, 22.263], [9.918, 5.723, 22.623], [8.622, 3.973, 22.251], [0.373, 5.604, 18.811], [1.315, 7.33, 12.806], [4.669, 5.726, 22.638], [8.618, 10.011, 17.577], [2.226, 5.726, 22.683], [4.266, 4.014, 18.489], [3.994, 7.713, 14.026], [8.61, 2.056, 18.461], [4.671, 9.228, 22.633], [6.032, 5.723, 21.159], [9.849, 7.458, 18.603], [5.777, 0.338, 15.294], [0.338, 1.374, 12.92], [4.288, 8.413, 11.271], [3.303, 9.32, 18.584], [5.76, 2.278, 19.041], [9.11, 2.347, 13.437], [6.941, 5.273, 11.842], [9.398, 7.527, 15.781], [5.957, 4.187, 14.608], [4.141, 8.159, 15.748], [2.822, 5.215, 12.578], [8.868, 2.577, 11.59], [2.893, 4.119, 16.926], [9.246, 4.225, 13.513], [5.596, 6.63, 13.981], [10.048, 8.165, 12.618], [9.653, 0.104, 10.351]]}, "structure_after_r2SCAN": {"cell_angstrom": [10.5, 10.5, 28.0], "elements": "Si Si O O Si O Si O Si Si O O O O O O Si O O Si O O Si O O O O O Si O O O O Si O O Si Si O O Si O Si Si O O Si Si O O O O O O Si O O O O O O O Si O O Si O Si Si O O Si O O O Hf Hf O Hf Hf O Hf Hf O O O O O O Hf O O O O O O O O O Hf Hf O O O Hf Hf O O O Hf O O O O Hf O Hf O O Hf Hf O Hf Hf Hf Hf O O O O O Hf O Hf O O O O O Hf O O O Hf Li Li Li O O O O Li Li Li Li O Li O Li Li Li Li", "tags": "101011110001111000100001101100000001100111100011101010011100011000010001112212221112122122111221222121121112122221211122121121211122221121211122111111111111111111", "positions_angstrom": [[9.829, 4.94, 10.945], [3.743, 7.962, 6.352], [5.728, 0.293, 16.917], [6.683, 7.696, 8.248], [1.359, 5.632, 13.162], [1.316, 7.899, 9.669], [5.868, 8.377, 11.125], [2.71, 5.619, 9.394], [7.82, 4.75, 7.406], [2.595, 2.684, 7.682], [5.491, 1.182, 6.519], [2.127, 9.978, 13.041], [5.33, 4.989, 12.9], [4.359, 0.578, 13.744], [6.374, 9.636, 10.207], [7.615, 5.301, 8.924], [2.109, 6.927, 8.662], [10.08, 1.79, 8.518], [6.383, 6.864, 10.658], [6.416, 6.373, 9.132], [4.412, 10.348, 8.481], [3.906, 3.559, 8.001], [4.159, 0.345, 6.945], [8.054, -0.028, 13.36], [6.518, 8.457, 12.584], [9.396, 4.462, 7.242], [3.893, 2.809, 12.645], [4.625, 0.875, 11.009], [6.806, 7.455, 6.636], [1.114, 6.364, 7.53], [6.284, 1.548, 9.015], [2.072, 2.208, 9.118], [2.573, 7.153, 5.5], [4.028, 4.717, 9.122], [5.128, 5.672, 8.469], [0.155, 3.976, 9.909], [10.148, 7.898, 9.766], [6.64, 1.864, 7.45], [7.368, 5.939, 6.38], [0.104, 4.872, 12.422], [2.793, 0.239, 14.305], [8.405, 4.4, 11.423], [7.579, 8.95, 13.742], [9.496, 8.738, 6.708], [3.752, 9.564, 6.052], [1.523, 3.654, 7.009], [4.843, 1.524, 12.48], [0.536, 2.406, 9.714], [4.489, 4.192, 10.563], [0.493, 5.216, 5.313], [6.423, 1.877, 12.671], [6.892, 3.44, 7.173], [1.959, 1.581, 14.67], [9.544, 8.254, 8.269], [1.056, 6.641, 5.938], [9.796, 6.39, 10.253], [9.714, 8.91, 10.888], [0.103, 1.67, 11.068], [3.296, 7.754, 7.917], [2.926, 1.389, 6.791], [8.011, 1.134, 7.052], [8.815, 7.991, 13.916], [4.094, 4.35, 12.153], [10.473, 7.84, 5.755], [5.292, 7.533, 6.02], [9.605, 1.288, 7.024], [10.063, 10.273, 6.643], [5.402, 0.337, 9.683], [0.107, 3.94, 6.304], [7.954, 8.522, 6.166], [10.096, 2.412, 5.916], [7.703, 1.52, 13.699], [2.93, 5.468, 18.465], [7.95, 7.111, 17.2], [1.681, 3.722, 20.561], [8.4, 0.221, 21.943], [6.795, 2.2, 17.132], [4.399, 7.227, 20.367], [3.154, 0.224, 21.952], [5.814, 1.973, 20.842], [5.328, 7.233, 16.656], [1.495, 8.849, 16.978], [1.556, 2.161, 16.61], [9.651, 3.726, 20.356], [0.462, 2.042, 18.652], [9.65, 0.224, 20.36], [4.45, 1.977, 22.319], [5.632, 8.913, 18.731], [4.399, 0.227, 20.364], [0.567, 5.474, 20.842], [0.623, 0.241, 16.702], [6.614, 9.067, 15.041], [7.009, 5.455, 14.89], [9.648, 7.225, 20.357], [1.68, 7.226, 20.562], [7.876, 4.077, 17.409], [9.698, 1.976, 22.316], [7.258, 8.974, 22.366], [7.257, 5.469, 22.371], [2.852, 8.24, 12.391], [5.814, 8.974, 20.844], [0.141, 3.584, 16.517], [7.07, 1.751, 15.163], [2.007, 1.974, 22.378], [6.81, 8.79, 17.04], [9.792, 0.251, 18.254], [0.264, 7.323, 16.58], [2.008, 8.974, 22.377], [0.377, 9.041, 18.711], [3.152, 7.224, 21.954], [6.929, 0.223, 20.551], [4.4, 3.731, 20.367], [1.679, 0.224, 20.564], [2.739, 7.174, 16.672], [0.567, 1.973, 20.846], [3.108, 1.734, 17.897], [6.699, 5.599, 16.769], [5.482, 5.463, 18.646], [9.699, 8.97, 22.317], [8.403, 7.22, 21.943], [9.621, 3.633, 18.246], [7.256, 1.971, 22.365], [4.308, 0.192, 18.313], [4.085, 7.137, 18.272], [0.566, 8.973, 20.845], [1.446, 5.555, 16.802], [6.93, 3.724, 20.552], [1.312, 5.397, 14.725], [5.437, 3.709, 16.608], [2.96, 9.785, 15.607], [6.926, 7.222, 20.559], [3.152, 3.723, 21.953], [9.698, 5.471, 22.314], [8.402, 3.721, 21.941], [0.2, 5.351, 18.544], [1.182, 7.181, 12.692], [4.449, 5.474, 22.328], [8.439, 9.791, 17.279], [2.006, 5.474, 22.373], [4.088, 3.777, 18.158], [3.95, 7.615, 13.721], [8.434, 1.817, 18.203], [4.451, 8.976, 22.323], [5.812, 5.471, 20.85], [9.674, 7.214, 18.328], [5.68, 0.212, 15.091], [0.389, 1.855, 13.037], [4.274, 8.347, 10.986], [3.088, 9.075, 18.293], [5.523, 2.076, 18.743], [8.969, 2.413, 13.364], [6.828, 5.247, 11.815], [9.186, 7.262, 15.585], [5.818, 4.058, 14.518], [3.938, 8.008, 15.457], [2.704, 5.129, 12.368], [8.77, 2.603, 11.512], [2.708, 3.849, 16.625], [8.934, 4.332, 13.47], [5.615, 6.582, 13.904], [10.06, 8.177, 12.597], [9.705, 0.131, 10.65]]}, "run_times": ["melt and quench of 2 cells with the learned potential PET-MAD, 64 runs (162 atoms): 2,382 to 5,534 s each on 4 vCPUs (AMD EPYC, Intel Xeon).", "r²SCAN relaxation, 125 runs (162 atoms): 84 to 815 s each on 16 vCPUs (AMD EPYC, Intel Xeon).", "HSE06 single point, 4 runs (162 atoms): 413 to 590 s each on 16 vCPUs (AMD EPYC)."]}